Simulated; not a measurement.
{"formula": "K4Ho3BiTe8", "space_group": "R-3m", "property": "vacancy", "of": {"defect": "Bi vacancy", "charge": 0}, "method": {"name": "r²SCAN+rVV10 supercell, relaxed in a fixed cell", "program": "our DFT code", "known_error": "In 25 pure metals the vacancy's energy was 0.3 eV from the measured one on average and up to 1.1 eV off, and five vacancies other than O's in compounds with a gap were 0.2 to 1.1 eV too low; no alloy or metallic compound was checked, and of magnetic compounds only two oxides, whose O vacancies were 0.3 and 0.9 eV too high."}, "notes": ["It is in a supercell of 64 atoms that repeats every 13.1 Å.", "The 4f electrons of Ho are held in the core, so a vacancy's electrons or holes can't change their number here. If they do in the real crystal, the vacancy takes less energy.", "In the compound the chemical potential of Bi is at most its element's, and wherever it is lower, the vacancy costs less by as much.", "Only the neutral defect was calculated, though in a crystal with a gap a charged one may cost less.", "The values leave out spin–orbit coupling.", "The remaining notes are on the crystal's structure and ground state.", "Ho is calculated as trivalent, with its 4f electrons held in the core, so their moment and levels are left out. Its PAW file is pslibrary's, regenerated with an added f projector that was set by agreement with VASP.", "Without spin–orbit coupling, the gap in r²SCAN+rVV10 of a compound of Pb, Bi or Po can be far wider than the real one, as it is in PbTe and Bi₂Te₃.", "With spin–orbit coupling a gap in r²SCAN+rVV10 is usually too narrow, so it needn't be nearer the real one than the gap without.", "The ground state's values with spin–orbit coupling are our DFT code's without it, plus the changes that VASP finds in r²SCAN, since our DFT code can't add it with our PAW files that hold 4f electrons in the core."], "caution": "The crystal's structure or ground state is in some doubt; see the notes after the results.", "structure": {"cell": {"a": 8.937, "c": 24.293}, "sites": [["K", "3a", 0, 0, 0], ["K", "9e", 0.5, 0, 0], ["Ho", "9d", 0.5, 0, 0.5], ["Bi", "3b", 0, 0, 0.5], ["Te", "6c", 0, 0, 0.2366], ["Te", "18h", 0.164, 0.836, 0.0962]], "relaxed_in": "r²SCAN+rVV10", "starting_structure": "a calculated one from the Alexandria database"}, "values": {"formation_energy_with_its_atom_put_in_its_element_eV": 3.66, "the_same_with_no_atom_moved_eV": 3.93, "element_as": "rhombohedral Bi (space group R-3m)", "change_of_net_moment_without_4f_moments_muB": 1.0}, "ground_state": {"method": "r²SCAN+rVV10", "program": "our DFT code", "energy_above_hull_meV_per_atom": 3, "magnetic_order_without_4f_moments": "none"}, "notes_on_the_results": {"notes": ["Relaxing moves the nearest atoms: 6 Te by between 0.64 Å inwards and 0.10 Å outwards. The only distance that shortens by 0.4 Å or more, to under 3.6 Å, is Te–Te, from 4.31 to 2.81 Å.", "The crystal's gap in r²SCAN+rVV10 is 1.97 eV, and the vacancy leaves 2.0 empty states in it, about 1.0 eV above the valence band, and 1.0 empty states about 0.1 eV above the valence band. Its filled levels lie up to about 0.1 eV above the valence band.", "A learned potential (PET-OMat) gave DFT its first guess. It also pushed the atoms around this vacancy to look for other minima, and the lowest that it reached in that way led DFT to the form that counts. Such a search can miss a still lower one. Three further starting structures for DFT had a new bond between two of the vacancy's anions, or one anion moved into the empty site. Those gave no clearly lower form. Also relaxed: the same site from its first guess, 0.16 eV higher (its largest move is Te's 0.11 Å); the same site from a starting structure with bonded anions, 0.47 eV higher (its largest move is Te's 0.85 Å and its shortest new contact is Te–Te at 2.89 Å).", "The remaining notes are on the crystal's structure and ground state.", "The ground state's band edges weren't searched for again with spin–orbit coupling, so its gap with that may be too wide."]}, "run_times": {"this_property": ["The learned potential PET-OMat, relaxations of a supercell with a vacancy (63 atoms, 1 defect position): 38 s on 16 vCPUs (AMD EPYC).", "Our DFT code, r²SCAN+rVV10 relaxation in a fixed cell, 11 runs (4 k-points): from 15 s (63 atoms, 4 steps) to 2.6 min (63 atoms, 20 steps) on 16 vCPUs, summing to 13 min.", "Our DFT code, r²SCAN+rVV10 single point, 14 runs (63 atoms, spin-polarised): from 18 s to 2.5 min (both of those: 4 k-points) on 16 vCPUs, summing to 13 min.", "Our DFT code, r²SCAN+rVV10 single point, 2 runs (16 atoms): 21 s (16 k-points) and 29 s (32 k-points) on 4 vCPUs (Intel Xeon).", "Together these used 7.0 vCPU-hours.", "Its runs, timed or not, include those on the perfect crystal, but not any shared ones behind its element's energy."]}}